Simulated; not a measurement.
{"formula": "LaMnRhSi2", "space_group": "I-4m2", "property": "Bader charges", "method": {"name": "r²SCAN, with Bader's analysis of the density", "program": "our DFT code", "known_error": "In our tests on over 100 crystals, our DFT code's and VASP's mean charges of an element differed by 0.01 e in the median, and by about 0.3 e at most, in perchlorates, where our DFT code's match a calculation with all the electrons."}, "notes": ["A Bader charge is not an oxidation state: in a salt it's usually smaller, and in an alloy it also counts how the atoms share the space.", "Our own script averages the atoms' charges, and gives any maximum of the density on a bond between two like atoms of a non-metal or metalloid to those atoms.", "Electrons between the atoms, as in an electride, count as an atom's unless the density has a maximum there.", "The remaining notes are on the crystal's structure and ground state.", "r²SCAN can give a metal moments that are too large, or that the real one lacks, and can choose the wrong order."], "caution": "The crystal's structure or ground state is in some doubt; see the notes after the results.", "structure": {"cell": {"a": 4.113, "c": 10.518}, "sites": [["La", "2a", 0, 0, 0], ["Mn", "2c", 0, 0.5, 0.25], ["Rh", "2d", 0, 0.5, 0.75], ["Si", "4e", 0, 0, 0.3786]], "relaxed_in": "r²SCAN", "starting_structure": "a calculated one, made by putting other elements into a structure from the Materials Project or the Crystallography Open Database and relaxing it with the learned potential PET-OMat"}, "values": {"mean_charges_e": {"La": 1.51, "Mn": 0.5, "Rh": -1.04, "Si": -0.48}, "mean_basin_volumes_Å3": {"La": 20.5, "Mn": 12.8, "Rh": 20.2, "Si": 17.7}}, "ground_state": {"method": "r²SCAN", "program": "our DFT code", "energy_above_hull_meV_per_atom": 0, "magnetic_order": "antiferromagnetic"}, "notes_on_the_results": {"notes": ["The remaining notes are on the crystal's structure and ground state.", "In its magnetic order, a distortion shifts atoms by up to 0.01 Å, which is averaged out in the structure that is given."]}, "run_times": {"this_property": ["Our DFT code, r²SCAN single point with Bader charges (10 atoms, 525 k-points, spin-polarised): 47 s on 16 vCPUs (AMD EPYC)."]}}